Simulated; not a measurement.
{"formula": "CeInGa2I6", "space_group": "R3", "property": "effective masses", "method": {"name": "r²SCAN+U without spin–orbit coupling or phonons, as the bare bands' conductivity masses, averaged over each edge's carriers at 300 K", "program": "The DFT code and BoltzTraP2 26.3.1", "known_error": "We have no test on magnets or on bands as narrow as its electrons', whose masses depend strongly on the functional and the U, and whose real carriers often hop as small polarons."}, "notes": ["A carrier's mass is the harmonic mean over directions.", "The distance to the next band is the least at one k-point, among the states within 0.1 eV of the edge.", "A density-of-states mass is that of one band with both spins which would hold as many carriers.", "Spin–orbit coupling on its heavy atoms can change the masses markedly.", "The moments are held in their order, which a real crystal may have lost at 300 K. Another order, even of nearly the same energy, can halve or double a heavy mass.", "Values are capped at 50 mₑ. A heavier mass is only rough, and the interpolation's noise can make it far too light.", "These masses can depend strongly on the U, and with the same U two codes differed by a quarter in one of our tests. Real carriers in such a crystal may hop as small polarons, which are left out.", "Coordinates of k are in the reciprocal axes of the conventional cell.", "The remaining notes are on the crystal's structure and ground state.", "In our tests on UO₂, CeO₂ and CeF₃, the gap in r²SCAN+U was about 1 to 3 eV too narrow (against the measured gaps in Chen and Kaltsoyannis, J. Phys. Chem. C 126, 11426, 2022; Lukens et al., Chemical Science, 2023; and Itoh et al., Journal of Luminescence, 2009).", "r²SCAN+U can choose the wrong magnetic order, or give one to a crystal that really has none."], "caution": "Some of these results are doubtful; see the notes after them.", "structure": {"cell": {"a": 8.233, "c": 22.56}, "sites": [["Ce", "3a", 0, 0, 0], ["In", "3a", 0, 0, 0.4925], ["Ga", "3a", 0, 0, 0.186], ["Ga", "3a", 0, 0, 0.6794], ["I", "9b", 0.0166, 0.3346, 0.5934], ["I", "9b", 0.0484, 0.6946, 0.7558]], "relaxed_in": "r²SCAN+U (U = 1 eV on Ce)", "starting_structure": "a calculated one from the Alexandria database"}, "values": {"electron_mass_mₑ": "over 50", "electron_masses_by_direction_mₑ": {"in the ab plane": "over 50", "along c": "over 50"}, "electron_density_of_states_mass_mₑ": 23, "effective_density_of_conduction_states_at_300_K_per_cm3": 2.8e+21, "conduction_bottom_at": "zone-boundary point k = (0, 0.5, 1)", "distance_to_the_next_conduction_band_of_its_spin_eV": 0.0, "distance_to_the_conduction_bottom_of_the_other_spin_eV": 0.88, "hole_mass_mₑ": 0.81, "hole_masses_by_direction_mₑ": {"in the ab plane": 0.64, "along c": 1.8}, "hole_density_of_states_mass_mₑ": 0.7, "effective_density_of_valence_states_at_300_K_per_cm3": 1.5e+19, "valence_top_at": "Γ", "distance_to_the_next_valence_band_of_its_spin_eV": 0.4, "distance_to_the_valence_top_of_the_other_spin_eV": 0.01}, "ground_state": {"method": "r²SCAN+U", "program": "dft", "energy_above_hull_meV_per_atom": 85, "magnetic_order": "ferromagnetic", "kind_of_order_is_decided_in_this_method": false}, "notes_on_the_results": {"notes": ["Electrons, whose edge lies at the zone-boundary point k = (0, 0.5, 1): 100 mₑ in the ab plane and 110 along c, with a harmonic mean of 110. Their density-of-states mass, that of one band with both spins which would hold as many carriers as all their valleys do, is 23.1 mₑ. At the edge's own wavevector, the next band of its spin lies 0.02 eV higher. Among the states within 0.1 eV of the edge, that vertical distance falls to zero. The other spin's edge lies about 0.88 eV higher.", "HSE06 puts the conduction bottom at zone-boundary point k = (0.5, 0, 0.5), so the electrons' masses may differ from these.", "The gap of these bands, 1.46 eV, is well under HSE06's, 2.70, so their edges may be other states than the real ones, or have other shapes.", "The conduction band may be cerium's 4f, which r²SCAN misplaces.", "A check of the slopes at some points suggests that the interpolation makes the electrons about 13% too heavy.", "The remaining notes are on the crystal's structure and ground state.", "The magnetic order is undecided, since the lowest states are too close to rank with confidence. The spins lie 8.2 Å or more apart and hardly couple, so they would be paramagnetic at all but the lowest temperatures."]}, "run_times": {"this_property": ["r²SCAN+U single point with band energies, 6 runs (10 atoms, 128 k-points, spin-polarised): from 3.5 min (bands at 23 k-points) to 11 min (bands at 320 k-points) on 16 vCPUs (Intel Xeon), summing to 41 min.", "BoltzTraP2, band interpolation and Boltzmann transport (10 atoms, 7 bands, 189 irreducible k-points): 4 s on 4 vCPUs (AMD EPYC).", "Together these used 11 vCPU-hours."]}}